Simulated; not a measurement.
{"formula": "LaCuSb", "space_group": "P-6m2", "property": "relaxed structure and formation energy", "method": {"name": "r²SCAN", "program": "dft", "known_error": "On compounds other than oxides and halides in our tests, it missed measured formation enthalpies by 0.06 eV per atom and volumes by 1.6% on average. Its competing phases and elements may have used any of our builds. Put on one zero, their energies agreed within 0.13 meV per atom in nine of ten, but about one magnetic run in fifty ended in another state."}, "notes": ["A learned potential took the relaxation's first steps, and DFT finished it. No distortion of lower symmetry was looked for, except any that an order of spins or orbitals brings, so the crystal may be unstable against one.", "The values with spin–orbit coupling rest on a further run, with no atom moved. All the others leave it out.", "The hull is built from a list of measured and predicted phases of these elements, in the same method. Most of those were relaxed by a learned potential and then loosely by DFT, which in a few left the potential's cell as it was.", "In our tests the cohesive energies of 22 transition metals missed by 0.4 eV per atom on average, and a compound carries its elements' errors in proportion.", "The states at the Fermi level are averaged over about 0.1 eV.", "The formation energy is relative to double hcp La, fcc Cu and rhombohedral Sb."], "structure": {"cell": {"a": 4.41, "c": 4.434}, "sites": [["La", "1a", 0, 0, 0], ["Cu", "1d", "1/3", "2/3", 0.5], ["Sb", "1f", "2/3", "1/3", 0.5]], "relaxed_in": "r²SCAN", "before_relaxation": {"source": "a calculated one from the Alexandria database", "space_group": "P-6m2", "cell": {"a": 4.44, "c": 4.391}, "sites": [["La", "1a", 0, 0, 0], ["Cu", "1d", "1/3", "2/3", 0.5], ["Sb", "1f", "2/3", "1/3", 0.5]]}}, "values": {"formation_energy_eV_per_atom": -0.899, "energy_above_hull_meV_per_atom": 124, "cohesive_energy_eV_per_atom": 4.36, "band_gap_eV": 0.0, "states_at_fermi_level_per_eV_per_atom": 0.73, "unenhanced_sommerfeld_coefficient_mJ_per_K2_per_mol_of_atoms": 1.71, "density_g_per_cm3": 7.21, "volume_Å3_per_atom": 24.89, "magnetic_order": "none", "formation_energy_with_spin_orbit_eV_per_atom": -0.899, "band_gap_with_spin_orbit_eV": 0.0, "states_at_fermi_level_with_spin_orbit_per_eV_per_atom": 0.73, "dimensions_of_bonding": 3, "is_polar": false, "nearest_neighbours_Å": {"Cu–Sb": 2.55, "La–Cu": 3.38}, "neighbours": {"La": "6 Cu at 3.38 Å and 6 Sb at 3.38 Å", "Cu": "3 Sb at 2.55 Å and 6 La at 3.38 Å", "Sb": "3 Cu at 2.55 Å and 6 La at 3.38 Å"}, "lowest_mixture_of_other_formulas": [{"formula": "LaSb", "space_group": "Fm-3m", "share_of_atoms": 0.667, "formation_energy_eV_per_atom": -1.534, "structure_is_from": "the Materials Project"}, {"formula": "Cu", "share_of_atoms": 0.333}], "energy_above_that_mixture_meV_per_atom": 124}, "notes_on_the_results": {"notes": ["Another structure of this formula, one built by analogy with a form of LaAuSb, in space group P6_3/mmc, lies 31 meV per atom below the crystal. That structure has a formation energy of −0.930 eV per atom and 24.8 Å³ per atom, and is listed with 12 atoms in its primitive cell. On its own mesh of k-points, that structure's gap is zero in r²SCAN.", "No lower state came from starting with parallel or opposed spins."]}, "run_times": {"relaxation_and_ground_state": ["The learned potential PET-MAD, first guess at the structure, which DFT may not use (3 atoms): 15 s on 4 vCPUs (AMD EPYC).", "r²SCAN single point, 8 runs: from 8 s (3 atoms, 8×8×8 k-mesh, light settings) to 66 s (6 atoms, 256 k-points, spin-polarised, light settings) on 4 vCPUs (Intel Xeon), summing to 3.0 min.", "r²SCAN relaxation (3 atoms, 9×9×9 k-mesh, 5 steps): 16 s on 4 vCPUs (Intel Xeon).", "r²SCAN relaxation (3 atoms, 15×15×15 k-mesh, 4 steps): 10 s on 16 vCPUs (Intel Xeon).", "r²SCAN single point with band energies (3 atoms, 9×9×9 k-mesh, bands at 236 k-points): 16 s on 4 vCPUs (Intel Xeon).", "r²SCAN single point with density of states (3 atoms, 13×13×13 k-mesh): 17 s on 4 vCPUs (Intel Xeon).", "r²SCAN+SOC single point with density of states (3 atoms, 13×13×13 k-mesh): 21 s on 16 vCPUs (Intel Xeon).", "Together these used 24 vCPU-minutes."]}}